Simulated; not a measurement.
{"formula": "Ni3Cu2Al", "space_group": "P-3m1", "property": "magnetic ground state among collinear orders", "method": {"name": "r²SCAN", "program": "dft", "known_error": "On metals of V to Ni other than oxides and halides in our tests, it told rightly whether a magnet has a net moment or is an antiferromagnet in 82 of 96, made strong magnets' net moments 14% too large on average, and gave moments to 13 of 22 that have no magnetic order. Its competing phases and elements may have used any of our builds. Put on one zero, their energies agreed within 0.13 meV per atom in nine of ten, but about one magnetic run in fifty ended in another state."}, "notes": ["The moments are spins alone, and a site's is that within a sphere whose radius is about 0.4 of its atom's shortest bond.", "Moments that are too large can reverse the polarisation's sign, as they do in iron.", "In our tests r²SCAN made most magnetic metals' net moments too large, a few by over half. A weak moment can be several times too large, and even a large one may not be real."], "caution": "Some of these results are doubtful; see the notes after them.", "values": {"magnetic_order": "ferromagnetic", "kind_of_order_is_decided_in_this_method": false, "net_moment_μB_per_formula_unit": 0.56, "magnetisation_T": 0.097, "site_moments_μB": {"Ni": 0.22}, "spin_polarisation_at_fermi_level_percent": -52, "list_of_orders": [{"order": "parallel spins", "energy_meV_per_magnetic_atom": 0}, {"order": "spins opposed in 1/3 of the Ni–Ni pairs at 4.35 Å", "energy_meV_per_magnetic_atom": 2.1}, {"order": "no moments", "energy_meV_per_magnetic_atom": 5.5}]}, "structure": {"cell": {"a": 5.002, "c": 6.169}, "sites": [["Ni", "6i", 0.1649, 0.8351, 0.333], ["Cu", "1a", 0, 0, 0], ["Cu", "3e", 0.5, 0, 0], ["Al", "2d", "1/3", "2/3", 0.6513]], "relaxed_in": "r²SCAN", "starting_structure": "a calculated one from the Alexandria database"}, "ground_state": {"method": "r²SCAN", "program": "dft", "energy_above_hull_meV_per_atom": 48}, "notes_on_the_results": {"notes": ["By their coarse meshes of k-points, the list's energies can be several meV off.", "The polarisation is averaged over about 0.1 eV, and is negative since it favours the minority spin.", "The magnetic order is undecided, since the lowest states are too close to rank with confidence. One of them has opposed spins and no net moment, and the values are for another. DFT often gives a metal weak moments that the real one lacks, so this one's may not be real.", "This is the lowest state found from 13 collinear starts. The list's distances and energies, per Ni, are from rougher runs with fewer k-points, on the structure relaxed from parallel spins. With the full k-points, and relaxed only where that promised a gain, the best other state lies 2.4 meV per Ni higher."]}}